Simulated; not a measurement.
{"step": "cyclo[CH(SiI2)CHCHCHCH]* → (Cp)* + SiI2*", "abbreviations": {"Cp": "cyclopentadienyl, C5H5"}, "face": "IrSi(011)", "about": "Part of a network of reactions for the thermal atomic layer deposition of IrSi on itself. The slab was cut from the crystal at rev-vdW-DF2's lattice (a = 5.556, b = 3.295, c = 6.265 Å), and is 7.4 Å thick, with its lowest 50% of atoms held and Si outermost. In rev-vdW-DF2 it had the lowest surface energy, by only 1 to 3%, of 38 endings of 9 low-index faces that aren't polar, each in its smallest cell, at chemical potentials midway between those of the film's equilibria with its two neighbouring solids. In rev-vdW-DF2's tests of this slab with Cl, CO and an adatom, a finer k-mesh than the energies' moved an energy of adsorption by up to 0.03 eV (1.6%), and more held layers by 0.07 eV (4.1%), where the percentages are of those energies' mean size.", "method": "Plane-wave PAW DFT in our DFT code. rev-vdW-DF2 made the structures and vibrations, from starts that learned potentials proposed, and r²SCAN+rVV10, optB88-vdW and RPBE are single points on those structures. optB88-vdW is close kin to rev-vdW-DF2, so their agreement shows little, and RPBE has no dispersion, so it binds large fragments too weakly. A star marks what is adsorbed. Each fragment is alone in its cell on a clean face, where a film that grows is crowded and rough. Energies are electronic, with no zero-point energy unless they say so. The slab is Ir48Si48, with its lowest 48 atoms held, in a cell of 1.57 nm² by 25 Å, with a dipole correction. Its k-mesh is 2×2 shifted for structures and 2×2 shifted for energies, which are extrapolated from a Gaussian smearing of 0.2 eV. Each energy had a search for lower electronic states. rev-vdW-DF2's also tested for a magnet, and the other methods have spin only where it found one. Wavenumbers are with the slab held still, so by the reduced mass the stretch of a bond to one of its atoms is too low, by up to about half where that atom is much the lighter. Reactants and products are each at their lowest found, and apart, from runs that aren't among those timed here. Atoms count as bonded within 1.22 times the sum of their covalent radii plus 0.1 Å, and hollows of different stacking aren't told apart.", "search": "The learned potential PET-MAD began 18 scans and 40 guesses with the bonds half made, and refined the lowest, which it also tried at 24 other places. Another learned potential climbed from 32 copies of the lowest tops. DFT tried 1 of the lowest paths, and a lower one may exist. Moves between sites and conformers are taken to be faster than the step. One calculator jumped between all these structures, which is the likely cause of any warning on its trajectory's energy.", "known_errors": ["Against 15 barriers of small molecules on Ru, Rh, Ir and NiAl, derived from measurements (three are those of functionals that match molecular beams, one of them RPBE), the mean absolute error was 0.41 eV (46% of the mean size) in rev-vdW-DF2, 0.50 (55%) in r²SCAN+rVV10, 0.35 (39%) in optB88-vdW and 0.16 (18%) in RPBE. On average rev-vdW-DF2 put the 7 from the gas 0.56 eV (77%) too low, the 5 splittings on the surface 0.29 eV (31%) too low and the 3 recombinations 0.28 eV (22%) too high. In rev-vdW-DF2, 29 differences between them of over 0.2 eV (0.87 on average) were 58% off, and 86% had the right sign. So rev-vdW-DF2 missed our pass mark (0.2 eV and 25%, with differences under 50% off and 85% right in sign). RPBE met it. Trends between faces are barely tested. No measured case had a halogen, a precursor or a large ligand, or was on Mo or a silicide.", "A random 162 steps were searched again on PET-MAD alone, about three times as hard and from another seed. In rev-vdW-DF2 its top was over 0.1 eV lower (about 14% of a typical barrier) in 24, and that much higher in 11. Only 10 of the lower ones were converged saddles that lead to the products, and those were at most 0.5 eV lower.", "As a test of the program alone, VASP made r²SCAN+rVV10 single points on the same structures for 1099 steps of smaller fragments without spin. Its barriers differed from our DFT code's by a mean 0.004 eV (0.6% of their mean size), and by at most 0.03."], "outcome": "The top is a saddle that was converged on DFT's forces, with a negative curvature along its mode. DFT relaxations from its two sides gave the structures before and after it. Those could stop at 0.05 eV/Å, so either may be a shelf and no true minimum.", "top_above_the_reactants_eV": {"rev-vdW-DF2": 0.66, "r²SCAN+rVV10": 0.67, "optB88-vdW": 0.72, "RPBE": 0.56, "range": "0.16 eV, 25% of their mean size (0.06 eV without RPBE)"}, "reaction_energy_eV": {"rev-vdW-DF2": 0.35, "r²SCAN+rVV10": 0.31, "optB88-vdW": 0.29, "RPBE": -0.2, "range": "0.55 eV, 191% of their mean size (0.06 eV without RPBE)", "signs": "differ, but only by RPBE's"}, "rates": {"about": "By transition-state theory, at kT/h over the highest in free energy of the top and the two sides, with no tunnelling, diffusion or count of equivalent paths. Where two fragments meet, a constant is per site, and is to be multiplied by both coverages. The adsorbate's atoms vibrate harmonically on a rigid slab, with imaginary modes and those under 50 cm⁻¹ raised to that, which understates the entropy of what is loosely bound.", "°C": [200, 300, 400], "forward": {"rev-vdW-DF2_zero_point_change_to_the_top_eV": -0.06, "rev-vdW-DF2_prefactor_over_the_top_at_300_°C_per_s": "1.3e+13", "log10_rate_constant_per_s": {"rev-vdW-DF2": [6.6, 7.8, 8.6], "r²SCAN+rVV10": [6.6, 7.8, 8.6], "optB88-vdW": [6.0, 7.3, 8.2], "RPBE": [7.7, 8.7, 9.4], "range": [1.7, 1.4, 1.2], "range_without_RPBE": [0.6, 0.5, 0.4]}}, "backward": {"rev-vdW-DF2_zero_point_change_to_the_top_eV": -0.03, "rev-vdW-DF2_prefactor_over_the_top_at_300_°C_per_s": "3.6e+12", "log10_rate_constant_per_s": {"rev-vdW-DF2": [9.6, 10.1, 10.5], "r²SCAN+rVV10": [9.1, 9.7, 10.2], "optB88-vdW": [8.3, 9.0, 9.6], "RPBE": [4.8, 6.2, 7.2], "range": [4.8, 3.9, 3.3], "range_without_RPBE": [1.3, 1.1, 0.9]}}}, "in_rev-vdW-DF2": {"apart": {"cyclo[CH(SiI2)CHCHCHCH]*": "Si to 2 Ir; I to 1 Ir; C to 1 Si (×2); C to 1 Ir (×2)", "(Cp)*": "C to 1 Ir; C to 1 Si (×2)", "SiI2*": "Si to 2 Ir; I to 1 Si"}, "along_the_path": {"before": {"eV_against_the_top_on_the_structures_mesh": -0.03, "parting_Si2–C4_Å": 2.02, "bonded": "I to 1 Ir; Si to 2 Ir; I to 1 Si; C to 1 Si (×2); C to 1 Ir"}, "top": {"eV_against_the_top_on_the_structures_mesh": 0.0, "parting_Si2–C4_Å": 2.21, "bonded": "I to 1 Ir; Si to 2 Ir; I to 1 Si; C to 1 Si (×2); C to 1 Ir"}, "after": {"eV_against_the_top_on_the_structures_mesh": -0.33, "parting_Si2–C4_Å": 3.24, "bonded": "I to 1 Ir; Si to 2 Ir; I to 1 Si; C to 1 Si (×2); C to 1 Ir"}}, "at_the_top": {"bonds_to_the_slab_Å": {"I1–Ir(s)": [2.94], "Si2–Ir(s)": [2.36, 2.52], "I3–Si(s)": [2.8], "C8–Si(s)": [2.09], "C10–Ir(s)": [2.23], "C12–Si(s)": [1.93]}, "own_bonds_Å": {"I1–Si2": 2.67, "Si2–I3": 2.72, "Si2–C4": 2.21, "C4–C6": 1.42, "C6–C8": 1.41, "C8–C10": 1.51, "C4–C12": 1.53, "C10–C12": 1.56}, "bader_charge_e": -0.6, "bader_charges_e": {"I1": -0.29, "Si2": 1.16, "I3": -0.36, "C4": -0.27, "C6": -0.01, "C8": -0.39, "C10": -0.1, "C12": -0.59}, "work_function_eV": {"clean": 4.95, "with_it": 4.43}, "d_band_centre_of_the_bonded_atoms_when_clean_eV": -2.11, "largest_move_of_a_slab_atom_Å": 0.22, "wavenumbers_cm-1": "151i 34 43 53 73 80 95 139 184 186 241 293 321 342 373 579 643 692 746 787 822 831 893 919 948 979 1011 1045 1049 1164 1200 1249 1333 1401 2952 3000 3016 3038 3087", "structure_Å": "I1 0.00 0.00 2.20; Si2 -0.73 -2.38 1.23; I3 -2.92 -3.06 2.71; C4 0.79 -3.24 2.59; H5 0.49 -2.64 3.46; C6 0.67 -4.65 2.72; H7 -0.14 -5.15 3.27; C8 1.64 -5.34 1.96; H9 1.92 -6.37 2.19; C10 2.66 -4.35 1.43; H11 3.69 -4.57 1.73; C12 2.13 -2.96 1.91; H13 2.85 -2.44 2.57; Ir(s) -0.24 1.03 -0.54; Ir(s) -1.92 -1.49 -0.80; Ir(s) 0.05 -3.45 -0.72; Si(s) -3.86 -2.66 0.10; Si(s) 0.78 -5.62 0.08; Ir(s) 2.73 -4.41 -0.80; Si(s) 2.13 -2.21 0.13"}}, "run_times": ["a search for a fragment's poses with the learned potential PET-MAD (109 atoms): 1,337 s on 16 vCPUs (Intel Xeon).", "a search for a step's saddles with the learned potential PET-MAD (109 atoms): 1,405 s on 16 vCPUs (AMD EPYC).", "rev-vdW-DF2 search for a saddle and its ends in our DFT code, with the learned potential PET-MAD choosing the steps (109 atoms): 576 s on 16 vCPUs (Intel Xeon).", "rev-vdW-DF2 relaxation of a slab in our DFT code (96 atoms): 55 s on 16 vCPUs (AMD EPYC).", "rev-vdW-DF2 single point on a slab in our DFT code, with a search for lower electronic states, 3 runs (96 to 109 atoms): 29 to 281 s each on 16 vCPUs (AMD EPYC).", "r²SCAN+rVV10 single point on a slab in our DFT code, with a search for lower electronic states, 2 runs (96 to 109 atoms): 116 to 285 s each on 16 vCPUs (AMD EPYC).", "optB88-vdW single point on a slab in our DFT code, with a search for lower electronic states, 2 runs (96 to 109 atoms): 31 to 54 s each on 16 vCPUs (AMD EPYC).", "RPBE single point on a slab in our DFT code, with a search for lower electronic states, 2 runs (96 to 109 atoms): 21 to 42 s each on 16 vCPUs (AMD EPYC).", "searches for saddles and their ends with a learned potential, and not DFT (109 atoms): 11 s on one shared H100.", "rev-vdW-DF2 force constants of an adsorbate by finite differences in our DFT code, 3 runs (109 atoms): 534 to 859 s each on 16 vCPUs (AMD EPYC, Intel Xeon)."]}